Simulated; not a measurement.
{"formula": "CaAu2F12", "space_group": "P-4m2", "property": "effective masses", "method": {"name": "r²SCAN+rVV10 without spin–orbit coupling or phonons, as the bare bands' conductivity masses, averaged over each edge's carriers at 300 K", "program": "The DFT code and BoltzTraP2 26.3.1"}, "notes": ["A carrier's mass is the harmonic mean over directions.", "The distance to the next band is the least at one k-point, among the states within 0.1 eV of the edge.", "Spin–orbit coupling on its heavy atoms can change the masses markedly.", "The remaining notes are on the crystal's structure and ground state.", "A real form can lie above another if it is made at high pressure or temperature. DFT can also misrank two forms, as r²SCAN puts rutile above anatase, and hcp Co above bcc.", "In our tests on compounds of Rh, Ir, Pd, Pt or Au with oxygen or a halogen, the gap in r²SCAN+rVV10 was typically 30 to 50% narrower than HSE06's, which may itself be too wide."], "caution": "Some of these results are doubtful; see the notes after them.", "values": {"electron_mass_mₑ": 1.9, "electron_masses_by_direction_mₑ": {"in the ab plane": 1.9, "along c": 2.0}, "electron_density_of_states_mass_mₑ": 2.8, "effective_density_of_conduction_states_at_300_K_per_cm3": 1.1e+20, "conduction_bottom_at": "M", "distance_to_the_next_conduction_band_eV": 0.0, "hole_mass_mₑ": 4.5, "hole_masses_by_direction_mₑ": {"in the ab plane": 5.5, "along c": 3.3}, "hole_density_of_states_mass_mₑ": 10, "effective_density_of_valence_states_at_300_K_per_cm3": 8.2e+20, "valence_top_at": "M", "distance_to_the_next_valence_band_eV": 0.0}, "structure": {"cell": {"a": 6.014, "c": 6.466}, "sites": [["Ca", "1a", 0, 0, 0], ["Au", "2g", 0, 0.5, 0.2391], ["F", "2g", 0, 0.5, 0.5315], ["F", "2g", 0, 0.5, 0.9435], ["F", "8l", 0.2066, 0.2579, 0.2282]], "relaxed_in": "r²SCAN+rVV10", "starting_structure": "a calculated one from the Materials Project"}, "ground_state": {"method": "r²SCAN+rVV10", "program": "dft", "energy_above_hull_meV_per_atom": 34, "magnetic_order": "none"}, "notes_on_the_results": {"notes": ["Two bands meet at the conduction bottom.", "The gap of these bands, 2.18 eV, is well under HSE06's with spin–orbit coupling, 3.70, so their edges may be other states than the real ones, or have other shapes.", "The remaining notes are on the crystal's structure and ground state.", "The crystal lies 34 meV per atom above another structure of this formula, one built by analogy in space group C2."], "on_the_method": {"known_error": "We have no test on bands as narrow as its holes', whose masses depend strongly on the functional, and whose real carriers often hop as small polarons."}}, "run_times": {"this_property": ["r²SCAN+rVV10 single point with band energies (15 atoms, 36 k-points, bands at 36 k-points): 15 s on 4 vCPUs (AMD EPYC).", "r²SCAN+rVV10 single point with band energies, 4 runs (15 atoms, 36 k-points): from 33 s to 51 s (both of those: bands at 320 k-points) on 16 vCPUs, summing to 2.6 min.", "BoltzTraP2, band interpolation and Boltzmann transport (15 atoms, 7 bands, 385 irreducible k-points): 4 s on 4 vCPUs (AMD EPYC).", "Together these used 43 vCPU-minutes."]}}